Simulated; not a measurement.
{"formula": "TcH2Br6", "space_group": "C2/c", "property": "magnetic ordering temperature, exchange couplings and magnons", "method": {"name": "r²SCAN+rVV10 fit to collinear orders' energies, with a classical Monte Carlo", "program": "The DFT code and UppASD 6.0.2", "known_error": "On insulators in our tests, it came within a quarter of the measured ordering temperature for 8 of 17, and was mostly too high."}, "notes": ["These values belong to the calculated collinear order, which may well not be the real one, and another order would have others.", "The couplings are from the energies of collinear orders, with the relaxed crystal held. 10 runs were made, in cells of up to 36 atoms. The k-meshes have 12 to 24 points.", "The model leaves out anisotropy, which can hold a collinear order against a small gain.", "The Curie–Weiss temperature is much rougher than an ordering temperature, and can have the wrong sign where couplings compete.", "A coupling's neighbours are the number of such pairs that an atom of its first site has, on average.", "With the same couplings, quantum spins S would have mean-field and Curie–Weiss temperatures (S + 1)/S times as large as these classical ones.", "The remaining notes are on the crystal's structure and ground state.", "Without a U, the gap in r²SCAN+rVV10 of a compound with moments on an open d shell can be several times too narrow.", "r²SCAN+rVV10 can choose the wrong magnetic order, or give one to a crystal that really has none."], "caution": "Some of these results are doubtful; see the notes after them.", "structure": {"cell": {"a": 13.006, "b": 11.528, "c": 6.305, "beta": 97.81}, "sites": [["Tc", "4e", 0, 0.093, 0.25], ["H", "8f", 0.1251, 0.4774, 0.8021], ["Br", "8f", 0.1111, 0.0738, 0.6103], ["Br", "8f", 0.1165, 0.2351, 0.1337], ["Br", "8f", 0.1277, 0.406, 0.6141]], "relaxed_in": "r²SCAN+rVV10", "starting_structure": "a calculated one from the Alexandria database"}, "values": {"neel_temperature_K": null, "mean_field_temperature_K": null, "curie_weiss_temperature_K": -3.1, "model_keeps_the_order": false, "magnon_bandwidth_meV": null, "mean_spins_with_what_they_induce_μB": {"Tc": 3.0}, "chief_couplings": [{"pair": "Tc–Tc", "distance_Å": 3.81, "neighbours": 2, "spins": "half opposed", "J_meV": 3.19}, {"pair": "Tc–Tc", "distance_Å": 6.31, "neighbours": 2, "spins": "opposed", "J_meV": -3.15}, {"pair": "Tc–Tc", "distance_Å": 7.73, "neighbours": 2, "spins": "opposed", "J_meV": -0.44}]}, "ground_state": {"method": "r²SCAN+rVV10", "program": "dft", "energy_above_hull_meV_per_atom": 15, "magnetic_order": "antiferromagnetic"}, "notes_on_the_results": {"notes": ["They are fitted to E = −Σ J e·e over pairs of unit vectors, so a positive J favours parallel spins. There are 3 couplings, out to 7.7 Å, which take in those of longer bonds. The fit misses the energies by 0.14 meV per spin, where those energies span 10 meV per spin. So large a misfit could hide weak couplings that matter, so the results are rough.", "All of one atom's couplings add up to: Tc +7.17 meV. In such a sum each counts as positive where it favours this order. In the model, parallel spins lie 4.0 meV per spin above this order, with the structure held.", "Cooled in UppASD, the model ends in a spiral or canted state, 0.40 meV per spin below this order. That gain is 10.1% of the cooled state's energy. In that state the Tc–Tc pairs at 3.81 Å that are opposed in this order have a mean cosine of +0.25, and the Tc–Tc pairs at 3.81 Å that are parallel in this order have a mean cosine of +0.24.", "In a classical Monte Carlo (UppASD) the cooled state orders at 11 K, against 31 K in mean field. Since that state isn't the collinear order that was calculated, neither of its temperatures is given as a value."]}, "run_times": {"this_property": ["r²SCAN+rVV10 single point, 10 runs (spin-polarised): from 8 s to 19 s (both of those: 36 atoms, 12 k-points) on 16 vCPUs, summing to 2.2 min.", "UppASD, classical Heisenberg Monte Carlo temperature scan with the model's ground state (4 spins and 12 couplings per cell, supercells of some thousands of spins): 31 s on 16 vCPUs (Intel Xeon).", "Together these used 43 vCPU-minutes."]}}